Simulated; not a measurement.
{"formula": "Cu2Sb", "space_group": "P4/nmm", "property": "relaxed structure and ground state", "method": {"name": "optB86b-vdW", "program": "VASP 6.6.1", "in_general": "The crystal is relaxed with density functional theory in VASP, a plane-wave PAW code, using optB86b-vdW, a nonlocal van der Waals functional, with spin. DFT starts from a learned potential's guess (PET-MAD or PET-OMat) where that lies near the starting structure, and from the starting structure too where the guess goes far. A few collinear magnetic orders are tried wherever a moment survives, and the relaxation keeps the starting symmetry unless such an order lowers it. All this is at 0 K, for perfectly ordered crystals, without zero-point energy, spin–orbit coupling or a Hubbard U. VASP gives the energies, forces and stresses, and our own optimiser moves the atoms and the cell, with the stress corrected for the finite cutoff."}, "structure": {"origin_choice": 2, "cell": {"a": 3.998, "c": 6.127}, "sites": [["Cu", "2a", 0.75, 0.25, 0], ["Cu", "2c", 0.25, 0.25, 0.2645], ["Sb", "2c", 0.25, 0.25, 0.6979]], "relaxed_in": "optB86b-vdW", "starting_structure": "a measured one from the Crystallography Open Database", "before_relaxation": {"space_group": "P4/nmm", "origin_choice": 2, "cell": {"a": 4.001, "c": 6.104}, "sites": [["Cu", "2a", 0.75, 0.25, 0], ["Cu", "2c", 0.25, 0.25, 0.27], ["Sb", "2c", 0.25, 0.25, 0.7]]}}, "values": {"volume_Å3_per_atom": 16.32, "density_g_per_cm3": 8.44, "formation_energy_eV_per_atom": 0.025, "band_gap_eV": 0.0, "magnetic_order": "none"}, "measured": ["Measured at an unlisted temperature: a = 4.001 Å and c = 6.104 Å (Zeitschrift für Kristallographie 171, 23, 1985; COD 9008317). The relaxed volume is 0.2% larger. In the measured cell, the relaxed fractional coordinates put every atom within 0.04 Å of its measured place."], "notes_on_the_results": {"notes": ["Relaxed Cu₂Sb: space group P4/nmm, 6 atoms in the primitive cell, 16.32 Å³ per atom, 8.44 g/cm³", "Neighbours: Cu1 has 8 Cu (4 at 2.57 and 4 at 2.83 Å) and 4 Sb at 2.72 Å [cuboctahedron]. Cu2 has 4 Cu at 2.57 Å and 5 Sb (1 at 2.66 and 4 at 2.84 Å). Sb has 9 Cu (1 at 2.66, 4 at 2.72 and 4 at 2.84 Å). The shortest Sb–Sb distance is 3.72 Å.", "Formation energy: 0.025 eV per atom, from fcc Cu (space group Fm-3m) and rhombohedral Sb (space group R-3m).", "Magnetism: no moments. No lower state came from starting with parallel spins.", "Band gap (optB86b-vdW): none, so it is a metal. The density of states at the Fermi level, averaged over about 0.1 eV, is 0.30 per eV per atom."]}, "run_times": {"this_calculation": ["VASP, optB86b-vdW single point, 4 runs (6 atoms): from 30 s (256 k-points, light settings) to 46 s (75 k-points, spin-polarised, light settings) on 16 vCPUs, summing to 2.8 min.", "The learned potential PET-OMat, finite-difference Hessian to precondition DFT's relaxation, 2 runs (6 atoms): 9 to 12 s each on 4 vCPUs (AMD EPYC).", "VASP, optB86b-vdW relaxation, 2 runs (6 atoms): 1.9 min (192 k-points, 4 steps) and 2.2 min (490 k-points, 3 steps) on 16 vCPUs (AMD EPYC).", "VASP, optB86b-vdW single point with band energies (6 atoms, 490 k-points, bands at 144 k-points): 89 s on 16 vCPUs (AMD EPYC).", "Together these used 2.2 vCPU-hours."]}}